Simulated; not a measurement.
{"title": "On fluorinated anatase TiO₂(101), with 10.3 F per nm², one Ti atom takes 1 NH₃", "sort": "ligand addition", "process": "A model of a step in thermal atomic layer etching. Materials and reagents are varied systematically, so this pair needn't be a known or workable etch.", "surface": "fluorinated anatase TiO₂(101), with 10.3 F per nm². The reacting atom is one of the top Ti atoms, chosen for its bonds to F. It starts with 4 O and 2 F as neighbours, of which 1 F is terminal.", "notation": "Each energy is that of its equation's right side less the left, so it's negative where energy is released. What isn't in square brackets is a gas.", "series": [{"series": "On fluorides and fluorinated surfaces, a metal atom takes 1 NH₃", "what_changes": "the surface", "here": "fluorinated anatase TiO₂(101), with 10.3 F per nm²"}, {"series": "On fluorinated anatase TiO₂(101), with 10.3 F per nm², one Ti atom takes 1 of a neutral base", "what_changes": "the ligand", "here": "NH₃"}, {"series": "On fluorinated anatase TiO₂(101), with 10.3 F per nm², one Ti atom takes one NH₃ after another", "what_changes": "their number", "here": 1}], "method": {"slab": "The slab was cut from the bulk crystal, with 4 corrugated layers, of which the lowest is held. Some of the top layer's O were each exchanged for two F, at places that were sought with the learned potential PET-MAD and ranked in r²SCAN+rVV10. Its back has the same ending, which is held too. For this record DFT relaxed all but the 42 held atoms of the slab's 156 (Ti₄₈O₈₄F₂₄), in a periodic cell of 11.33 by 10.25 Å at 90° (1.16 nm²) that is 35 Å high.", "dft": "Plane-wave PAW DFT in our DFT code, with a cutoff of 570 eV (around which the plane waves fade out), a 2×2 mesh of k-points shifted from Γ by 0.5 and 0.5 of a step, Gaussian smearing of 0.02 eV and a dipole correction. Each gas is one molecule in a box, at the same cutoff. Structures were converged on r²SCAN+rVV10's own forces, to 0.03 eV/Å unless a doubt says otherwise, by our optimiser, in which a learned potential only chooses the next point. Each energy is then a single point with a search for lower electronic states, magnetic ones included. The values in HSE06-D3(BJ), rev-vdW-DF2, RPBE and ωB97M-V are such single points on r²SCAN+rVV10's structures, and not those methods' own minima or saddles. RPBE has no dispersion term, so can put a state that dispersion binds, as it does a large adsorbed molecule, far too high.", "search": "Each changed surface was searched with the potential PET-MAD-S 1.6, learned from r²SCAN without spin, with D3(BJ) added, in 144 to 576 relaxations from random starts, short hot dynamics, ligands placed anew and hops of anions. Only forms in which every ligand is whole and bonded to the reacting atom, and no other metal atom has moved by over 1.6 Å, were counted. Those counts include a deeper search, from new starts and with more moves of anions, for the surface without its Ti atom and 4 F. The vacancy was also searched without the limit on moves, which found nothing over 0.1 eV below the given form. More starts were then made from these states' forms and their relatives' (with other ligands, or more or fewer, on this slab or a like one), and most were first relaxed and ranked with a second learned potential. Such a start led DFT to the given form of [the surface without its Ti atom and 4 F]. This record's counts and times leave out that ranking, and the starts that weren't kept. Molecules' shapes and spins were searched with the learned potential OrbMol-v2. DFT relaxed the lowest one or few of each, and its own lowest is given. A lower form may exist."}, "known_errors": ["This sort of step hasn't been checked against measurements on surfaces.", "A search with twice the effort and another seed led DFT to a form of one of the changed surfaces over 0.1 eV lower in 11 of 46 repeated cases (by up to 1.33 eV). Those repeats were made without any deeper search. On halides, slabs with 1.5 to 2.1 times the atoms changed 12 cases' energies by 0.076 eV on average (2.1% of their mean size), and by at most 0.22. VASP, on the same structures and where it found the same total moments, changed 26 cases' energies by 0.035 eV on average (1.3% of their mean size), and by at most 0.18. A finer k-mesh changed 24 cases' energies by 0.007 eV on average (0.2% of their mean size), and by at most 0.08.", "With two or more ligands on the atom, one search alone can miss a far lower form. ", "Molecules and crystals passed our check of the changes between like cases, against measured or tabulated enthalpies, which include the vibrations that these energies lack. r²SCAN+rVV10's mean errors, with their shares of the enthalpies' mean size, were 0.17 eV (5%) for 19 sublimations of halides, 0.10 eV (9%) for 13 gaseous dimers and adducts, 0.31 eV (33%) for 9 gas reactions that each exchange two to four F for Cl (half of it from InF₃ alone) and 0.33 eV (35%) for 4 reactions that form gaseous acetylacetonates. In the first two groups its values mostly lie above the enthalpies. On r²SCAN+rVV10's structures the four shares were 4, 8, 50 and 52% in HSE06-D3(BJ); 11, 10, 39 and 46% in rev-vdW-DF2; 43, 42, 41 and 53% in RPBE; 4, 5, 35 and 24% in ωB97M-V.", "Energies are electronic ones, extrapolated to no smearing, with no zero-point, thermal or entropy terms and no spin–orbit coupling. They hold for this slab and coverage, and the slab's size wasn't varied for this case.", "These are differences between minima. No barrier was calculated, nor any decomposition of the ligands, and each gas is the one written molecule, though some would condense or form larger ones."], "values": [{"quantity": "energy to take up the last ligand", "definition": "[the starting surface] + NH₃ → [the surface with 1 NH₃ on its Ti atom]", "eV": {"r²SCAN+rVV10": -0.77, "HSE06-D3(BJ)": -0.65, "rev-vdW-DF2": -0.66, "RPBE": -0.1, "ωB97M-V": -0.7}, "agreement": "The 4 methods with dispersion agree on the sign, and span 0.12 eV, or 16% of r²SCAN+rVV10's value. RPBE, without dispersion, has the same sign as r²SCAN+rVV10."}, {"quantity": "energy for the atom to leave with its ligands", "definition": "[the surface with 1 NH₃ on its Ti atom] → [the surface without its Ti atom and 4 F] + TiF₄(NH₃)", "eV": {"r²SCAN+rVV10": 3.38, "HSE06-D3(BJ)": 3.36, "rev-vdW-DF2": 2.69, "RPBE": 0.72, "ωB97M-V": 3.33}, "agreement": "The 4 methods with dispersion agree on the sign, and span 0.69 eV, or 20% of r²SCAN+rVV10's value. RPBE, without dispersion, has the same sign as r²SCAN+rVV10."}, {"quantity": "energy for the atom to leave as its plain halide", "definition": "[the starting surface] → [the surface without its Ti atom and 4 F] + TiF₄", "eV": {"r²SCAN+rVV10": 3.5, "HSE06-D3(BJ)": 3.53, "rev-vdW-DF2": 2.78, "RPBE": 1.11, "ωB97M-V": 3.47}, "agreement": "The 4 methods with dispersion agree on the sign, and span 0.75 eV, or 21% of r²SCAN+rVV10's value. RPBE, without dispersion, has the same sign as r²SCAN+rVV10."}, {"quantity": "energy of the whole removal from this site", "definition": "[the starting surface] + NH₃ → [the surface without its Ti atom and 4 F] + TiF₄(NH₃)", "eV": {"r²SCAN+rVV10": 2.61, "HSE06-D3(BJ)": 2.71, "rev-vdW-DF2": 2.02, "RPBE": 0.62, "ωB97M-V": 2.63}, "agreement": "The 4 methods with dispersion agree on the sign, and span 0.69 eV, or 26% of r²SCAN+rVV10's value. RPBE, without dispersion, has the same sign as r²SCAN+rVV10."}], "notes": ["Around the vacancy, 1 of the surface's own O has changed site. That state's energy includes this, on which the methods can differ much."], "states": {"about": "All of these are r²SCAN+rVV10's, unless a key names another method. An atom's number is its place in the cell, and a bonded neighbour is any atom within about 1.3 times the sum of the covalent radii. A slab's gap and edges are those of the whole thin slab at its k-points, surface states and underside included, so they aren't the material's own. Those points omit Γ, so they can overstate even the slab's gap, and serve only to compare states. Where a molecule has no bound empty level, its LUMO is a state of its box. The dipole is the whole cell's, and is positive where its positive end is on top. Numbers differ from state to state. Positions are those of the reacting atom, its ligands and their bonded neighbours, or of the atoms around a vacancy, with the vacuum along +z.", "each": [{"state": "the starting surface", "formula": "Ti₄₈O₈₄F₂₄", "bonded_neighbours_Å": {"Ti144": "F156 1.75, F150 1.99, O138 1.93, O137 1.93, O131 1.97, O118 2.07"}, "bonds_that_tie_it_to_the_surface_Å": {"Ti144": [1.93, 1.93, 1.97, 1.99, 2.07]}, "bader_charges_e": {"Ti144": 2.42}, "gap_eV": {"r²SCAN+rVV10": 2.98, "HSE06-D3(BJ)": 4.13}, "band_edges_from_the_vacuum_eV": {"r²SCAN+rVV10": {"highest_filled": -9.61, "lowest_empty": -6.63}, "HSE06-D3(BJ)": {"highest_filled": -10.48, "lowest_empty": -6.35}}, "dipole_e_Å": -0.02, "positions_Å": "O118 7.54 7.32 17.61; O131 7.54 4.38 18.50; O137 9.43 5.88 19.04; O138 5.65 5.88 19.03; Ti144 7.54 6.17 19.33; F150 7.54 8.07 19.91; F156 7.54 5.75 21.02"}, {"state": "the surface with 1 NH₃ on its Ti atom", "formula": "Ti₄₈NH₃O₈₄F₂₄", "other_starts_relaxed_by_dft_lie_higher_by_eV": [0.27, 0.46], "bonded_neighbours_Å": {"Ti144": "F156 1.77, F150 1.98, O138 1.89, O137 2.07, O131 2.11, O118 2.26, N157 2.24"}, "bonds_that_tie_it_to_the_surface_Å": {"Ti144": [1.89, 1.98, 2.07, 2.11, 2.26]}, "ligands'_bonds_to_metal_atoms_Å": ["NH₃: N157–Ti144 2.24"], "rise_from_its_starting_place_Å": 0.27, "bader_charges_e": {"Ti144": 2.4, "N157": -1.09, "sum over the ligands": 0.19}, "gap_eV": {"r²SCAN+rVV10": 2.98, "HSE06-D3(BJ)": 4.13}, "band_edges_from_the_vacuum_eV": {"r²SCAN+rVV10": {"highest_filled": -8.79, "lowest_empty": -5.81}, "HSE06-D3(BJ)": {"highest_filled": -9.64, "lowest_empty": -5.51}}, "dipole_e_Å": 0.5, "positions_Å": "O118 7.46 7.34 17.64; O131 7.50 4.40 18.51; O137 9.39 5.92 19.01; O138 5.64 5.86 19.07; Ti144 7.42 6.21 19.60; F150 7.96 8.08 19.89; F156 7.88 5.19 20.98; N157 6.27 7.06 21.32; H158 5.63 6.37 21.71; H159 5.72 7.89 21.10; H160 6.95 7.31 22.03"}, {"state": "NH₃", "formula": "NH₃", "bader_charges_e": {"N1": -1.05}}, {"state": "the surface without its Ti atom and 4 F", "formula": "Ti₄₇O₈₄F₂₀", "other_starts_relaxed_by_dft_lie_higher_by_eV": [0.09, 0.11, 0.27], "bonded_neighbours_Å": {"F151": "Ti123 1.98, Ti141 2.00", "O138": "Ti121 1.79, Ti140 1.85", "O118": "Ti124 1.79, Ti108 1.86", "O131": "Ti123 1.77, Ti121 1.84", "Ti123": "O131 1.77, O111 1.88, O115 1.97, O130 2.08, F151 1.98, F147 1.98", "Ti124": "O114 1.78, O118 1.79, O129 1.93, O127 1.93, O135 2.14", "Ti140": "O120 1.80, O137 1.84, O138 1.85, O134 1.94, O128 2.07", "Ti141": "F148 1.76, F151 2.00, F144 2.04, O134 1.86, O130 1.89, O117 2.06"}, "gap_eV": {"r²SCAN+rVV10": 2.94, "HSE06-D3(BJ)": 4.1}, "dipole_e_Å": 0.5, "positions_Å": "O118 18.85 7.41 17.59; Ti123 9.31 3.95 18.30; Ti124 18.87 9.12 18.12; O131 7.54 3.99 18.49; O138 16.89 5.73 19.19; Ti140 15.12 6.24 19.05; Ti141 11.41 6.06 19.31; F151 9.44 5.80 19.01"}, {"state": "TiF₄(NH₃)", "formula": "TiNH₃F₄", "bonded_neighbours_Å": {"Ti1": "F4 1.77, F5 1.77, F3 1.77, F2 1.77, N6 2.30"}, "bader_charges_e": {"Ti1": 2.44, "F2": -0.64, "F3": -0.64, "F4": -0.62, "F5": -0.64, "N6": -1.09}, "homo_lumo_gap_eV": {"r²SCAN+rVV10": 5.59, "HSE06-D3(BJ)": 7.07}, "positions_Å": "Ti1 8.36 8.60 8.55; F2 9.25 9.61 7.39; F3 6.59 8.59 8.46; F4 8.55 9.61 9.99; F5 9.16 7.13 9.14; N6 8.12 7.29 6.68; H7 7.56 6.46 6.88; H8 9.01 6.98 6.33; H9 7.65 7.79 5.94"}, {"state": "TiF₄", "formula": "TiF₄", "bonded_neighbours_Å": {"Ti1": "F4 1.75, F5 1.75, F3 1.75, F2 1.75"}, "bader_charges_e": {"Ti1": 2.42, "F5": -0.61}}]}, "run_times": ["r²SCAN+rVV10 relaxation in our DFT code, with the learned potential PET-MAD choosing the steps, 12 runs (151 to 160 atoms): 128 to 808 s each on 16 vCPUs (AMD EPYC, AMD EPYC 9755, Intel Xeon).", "r²SCAN+rVV10 single point in our DFT code, with a search for lower electronic states, 12 runs (151 to 160 atoms): 358 to 902 s each on 16 vCPUs (AMD EPYC, AMD EPYC 9755, Intel Xeon, Intel Xeon 6975P-C).", "search for low forms with the learned potential PET-MAD and D3(BJ), 5 runs (151 to 160 atoms): 1,650 to 4,584 s each on 16 vCPUs (AMD EPYC, Intel Xeon).", "search for low forms with the learned potential PET-MAD and D3(BJ) (156 atoms): 3,564 s on 32 vCPUs (AMD EPYC).", "rev-vdW-DF2 single point in our DFT code, with a search for lower electronic states, 4 runs (151 to 160 atoms): 239 to 424 s each on 16 vCPUs (AMD EPYC 9755, Intel Xeon, Intel Xeon 6975P-C).", "RPBE single point in our DFT code, with a search for lower electronic states, 4 runs (151 to 160 atoms): 280 to 353 s each on 16 vCPUs (AMD EPYC, AMD EPYC 9755, Intel Xeon 6975P-C).", "HSE06-D3(BJ) single point in our DFT code, with a search for lower electronic states (156 atoms): 48 s on one H200.", "ωB97M-V single point in our DFT code, with a search for lower electronic states (156 atoms): 125 s on one H200.", "HSE06-D3(BJ) single point in our DFT code, with a search for lower electronic states, 3 runs (151 to 160 atoms): 51 to 55 s each on one H100.", "ωB97M-V single point in our DFT code, with a search for lower electronic states, 3 runs (151 to 160 atoms): 136 to 140 s each on one H100.", "search for a molecule's low forms with the learned potential OrbMol-v2, 3 runs (5 to 9 atoms): 13 to 22 s each on 8 vCPUs (AMD EPYC, Intel Xeon).", "r²SCAN+rVV10 relaxation of a molecule in our DFT code, with the learned potential OrbMol-v2 choosing the steps, 3 runs (4 to 9 atoms): 15 to 75 s each on 16 vCPUs (AMD EPYC, Intel Xeon).", "r²SCAN+rVV10 single point of a molecule in our DFT code, with a search for lower electronic states, 3 runs (4 to 9 atoms): 36 to 68 s each on 8 vCPUs (AMD EPYC, AMD EPYC 9755).", "rev-vdW-DF2 single point of a molecule in our DFT code, with a search for lower electronic states, 3 runs (4 to 9 atoms): 23 to 32 s each on 8 vCPUs (AMD EPYC, AMD EPYC 9755).", "RPBE single point of a molecule in our DFT code, with a search for lower electronic states, 3 runs (4 to 9 atoms): 12 to 19 s each on 8 vCPUs (AMD EPYC, AMD EPYC 9755).", "HSE06-D3(BJ) single point of a molecule in our DFT code, with a search for lower electronic states (4 atoms): 23 s on 8 vCPUs (AMD EPYC).", "ωB97M-V single point of a molecule in our DFT code, with a search for lower electronic states (4 atoms): 68 s on 8 vCPUs (AMD EPYC).", "HSE06-D3(BJ) single point of a molecule in our DFT code, with a search for lower electronic states (9 atoms): 39 s on 16 vCPUs (AMD EPYC 9755).", "ωB97M-V single point of a molecule in our DFT code, with a search for lower electronic states (9 atoms): 142 s on 16 vCPUs (Intel Xeon).", "HSE06-D3(BJ) single point of a molecule in our DFT code, with a search for lower electronic states (5 atoms): 11 s on one H200.", "ωB97M-V single point of a molecule in our DFT code, with a search for lower electronic states (5 atoms): 10 s on one H200."]}